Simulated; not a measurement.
{"material": "amorphous Al₄₁B₃₂Si₂₀Zn₇ oxide", "nominal_atomic_percent": {"Al": 15.98, "B": 12.48, "O": 61.01, "Si": 7.8, "Zn": 2.73}, "how_its_cells_were_made": "The learned potential PET-MAD-S 1.6 cooled 6 melts of about 100 atoms (starting temperature 3700 to 4300 K) at 100 to 120 K/ps, with its pressure corrected to DFT's, to 45% of their starting temperature, and then to 300 K in a few ps. VASP, in r²SCAN+rVV10 without spin, then relaxed each glass's atoms and volume at 0 K. Springs kept the hot anions from pairing. So fast a quench leaves more disorder than a real glass has, and the composition may really crystallise or unmix.", "cell": "Number 6 of 6. One cell's values scatter about the glass's.", "atoms_in_the_cell": {"Al": 16, "B": 12, "O": 60, "Si": 8, "Zn": 2}, "structure": {"method": "A learned potential's quench, last relaxed in r²SCAN+rVV10 by our DFT code.", "cubic_cell_side_angstrom": 10.764, "positions_angstrom": {"Al": [[10.32, 10.12, 5.64], [2.8, 2.02, 10.33], [9.05, 1.18, 7.06], [7.65, 9.05, 7.14], [6.04, 2.15, 6.98], [6.12, 7.79, 9.53], [7.69, 10.49, 9.91], [2.85, 5.76, 1.63], [2.4, 2.51, 2.62], [0.2, 1.49, 1.43], [0.57, 2.39, 4.78], [2.23, 9.58, 7.31], [9.44, 2.32, 9.49], [8.54, 3.55, 1.16], [3.95, 5.9, 7.61], [3.15, 3.27, 5.7]], "B": [[1.66, 5.32, 7.15], [1.68, 5.62, 9.73], [9.75, 9.7, 1.07], [1.27, 6.96, 3.52], [3.66, 10.68, 2.49], [4.45, 3.88, 0.9], [3.22, 8.64, 3.77], [6.59, 5.58, 7.58], [8.34, 6.63, 7.78], [5.14, 10.13, 6.65], [9.07, 4.04, 4.01], [3.76, 8.2, 9.17]], "O": [[8.19, 7.58, 3.54], [3.45, 4.02, 1.83], [9.96, 8.49, 1.75], [4.71, 2.69, 6.02], [10.46, 2.0, 8.06], [6.03, 0.5, 10.43], [6.61, 5.73, 2.56], [5.95, 0.36, 7.0], [4.03, 7.13, 6.38], [6.43, 7.22, 0.35], [5.34, 4.81, 0.56], [3.38, 0.43, 10.13], [0.4, 5.28, 9.92], [8.7, 7.62, 6.83], [10.75, 10.61, 1.03], [2.26, 3.28, 4.2], [9.79, 2.42, 0.45], [1.66, 2.43, 6.34], [4.53, 10.11, 1.55], [8.86, 5.11, 0.45], [9.16, 6.55, 8.9], [2.29, 7.69, 4.07], [5.44, 4.97, 7.53], [6.26, 6.65, 5.02], [1.75, 2.22, 0.91], [4.48, 2.69, 0.13], [9.13, 3.94, 8.91], [2.57, 5.78, 10.7], [8.54, 9.91, 0.48], [7.17, 9.16, 8.88], [0.8, 9.04, 6.33], [2.19, 5.76, 8.41], [10.01, 3.62, 4.95], [4.53, 8.51, 4.18], [6.85, 6.83, 8.2], [7.82, 2.36, 6.63], [1.45, 6.04, 2.59], [8.87, 3.44, 2.83], [3.82, 9.97, 6.6], [2.84, 9.8, 3.17], [2.6, 8.55, 8.68], [6.0, 8.93, 6.3], [4.47, 7.04, 8.97], [4.71, 9.03, 9.9], [7.17, 2.74, 0.4], [2.11, 2.69, 8.91], [8.86, 10.22, 6.74], [2.8, 4.83, 6.51], [9.74, 9.58, 4.13], [10.36, 1.09, 5.66], [8.31, 5.1, 4.46], [1.58, 0.27, 7.92], [0.66, 1.83, 3.08], [7.88, 5.34, 7.13], [0.43, 5.55, 6.72], [3.59, 1.24, 2.65], [8.42, 0.99, 8.96], [5.9, 2.54, 8.7], [10.73, 7.18, 4.04], [4.24, 6.75, 1.9]], "Si": [[4.59, 10.42, 10.76], [7.35, 6.26, 3.88], [9.55, 5.26, 9.79], [5.66, 6.25, 1.35], [9.65, 8.23, 3.3], [6.01, 2.23, 10.22], [1.32, 1.81, 7.81], [5.14, 7.73, 5.44]], "Zn": [[10.64, 7.31, 6.21], [9.07, 3.93, 6.69]]}}, "density": {"method": "The volume that VASP's r²SCAN+rVV10 gave after the learned potential's quench.", "known_error": "It was 4% from the measured density (root mean square) in 45 oxide glasses and dense films.", "g_per_cm3": 2.5}, "thermal_conductivity": {"method": "Calculated by the harmonic theory of Allen and Feldman, in r²SCAN+rVV10 without spin, by our plane-wave PAW DFT code. That relaxed the cell's atoms again at its volume, to 0.003 eV/Å, and found its force constants by perturbation theory, at 500 eV and Γ. They were interpolated to 4×4×4 wavevectors, with the long-ranged forces of the Born charges. A mode's diffusivity sums its couplings to the others by the heat flux, and we gave that sum's delta function a Gaussian's standard deviation of 1.7 meV, which is four spacings of the lower half of the modes. The modes have Bose–Einstein statistics, and the structure is frozen at every temperature. Anharmonicity, the long free paths of sound waves, any electrons' heat and a film's interfaces are left out.", "known_error": "It usually reads low, and it failed its check on films. For about 55 bulk oxide glasses at room temperature, it gave a median 0.8 of the measured value, and 0.65 to 1.1 for eight in ten. About a quarter of those were measured as diffusivities, which we multiplied by our own heat capacities. For 19 oxide and nitride films the median was 0.8 too, but that range was 0.5 to 1.6, and it predicted the changes between one laboratory's films no better than assuming none. In–Zn and In–Ga–Zn oxides read 0.45 to 0.75, and no oxide of Hf or Zr could be checked. Other temperatures are nearly unchecked, and the cold values can be much lower still, as Si₃N₄'s was at 100 K.", "at_300_k_w_per_m_k": 0.864, "along_x_y_and_z_at_300_k_w_per_m_k": [0.982, 0.803, 0.806], "by_temperature_w_per_m_k": {"100 K": 0.401, "150 K": 0.576, "200 K": 0.703, "250 K": 0.795, "300 K": 0.864, "400 K": 0.955, "500 K": 1.01, "600 K": 1.05}}, "dielectric_response": {"method": "Perturbation theory in r²SCAN+rVV10 by our DFT code, on a shifted 2×2×2 mesh, with the ions' part from the harmonic modes at Γ. One soft mode can dominate that part in a cell.", "known_error": "These weren't themselves checked against measurements. In 356 oxide cells both constants were a median 2% above those of a method in VASP, whose static constant erred by about 25% against measured oxides. That one was 1.6 to 1.8 times too high for five of nine films with much La or Zr, and only 0.4 to 0.6 of the four highest measured constants, those of Nb₂O₅, SrTa₂O₆, LaLuO₃ and a bismuth borate.", "electronic_dielectric_constant": 2.38, "static_dielectric_constant": 5.11, "mean_born_charges_e": {"Al": 2.71, "B": 2.19, "O": -1.66, "Si": 3.2, "Zn": 2.14}}, "run_times": ["r²SCAN+rVV10 relaxation, perturbation theory with a field and Allen–Feldman sums in our DFT code (98 atoms): 393 s on 16 vCPUs (AMD EPYC)."]}